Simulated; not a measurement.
{"formula": "RuO(SO4)", "space_group": "C2/c", "property": "infrared spectrum", "method": {"name": "r²SCAN, from the harmonic vibrations at Γ and the Born charges, with those charges from Berry phases, and with the electronic permittivity in HSE06", "program": "dft", "known_error": "In our tests of r²SCAN on 200 measured infrared and Raman lines of 41 crystals, half of the frequencies were within 1.6% and nine in ten within 7%, soft ones worst, but no intensity was compared with a measurement; none of those tests was on a magnet."}, "notes": ["By symmetry, the optical modes are 8Ag + 10Bg, seen in Raman spectra alone; and 10Au + 11Bu, seen in infrared spectra alone.", "Only a few kinds of bond are examined in naming a mode's motion, so it may also stretch others.", "The lines are at their harmonic, transverse frequencies. Stability away from Γ wasn't calculated. Intensities are areas, averaged over directions and for a mole of the formula as it's written. A relative one has the largest as 100, and is null where symmetry forbids the line. Brackets give the direction of the field that is absorbed. Only the main shares of the kinetic energy are given.", "The remaining notes are on the crystal's structure and ground state.", "r²SCAN can choose the wrong magnetic order, or give one to a crystal that really has none."], "caution": "Some of these results are doubtful; see the notes after them.", "values": {"infrared_active_lines": 21, "strongest_line_cm-1": 615, "its_intensity_km_per_mol": 9919, "total_intensity_km_per_mol": 21472, "highest_polar_longitudinal_frequency_cm-1": 1210, "lines": [{"frequency_cm-1": 93, "symmetry": "Bg", "relative_intensity": null, "raman_active": true, "kinetic_energy": "O 88%"}, {"frequency_cm-1": 106, "symmetry": "Au (∥ b)", "relative_intensity": 0, "raman_active": false, "kinetic_energy": "O 93%", "motion": "turns SO₄ groups"}, {"frequency_cm-1": 146, "symmetry": "Bu (⊥ b)", "relative_intensity": 0, "raman_active": false, "kinetic_energy": "Ru 51%, O 45%"}, {"frequency_cm-1": 149, "symmetry": "Ag", "relative_intensity": null, "raman_active": true, "kinetic_energy": "O 100%", "motion": "turns SO₄ groups"}, {"frequency_cm-1": 162, "symmetry": "Bg", "relative_intensity": null, "raman_active": true, "kinetic_energy": "O 80%, S 20%", "motion": "shifts SO₄ groups"}, {"frequency_cm-1": 190, "symmetry": "Bu (⊥ b)", "relative_intensity": 0, "raman_active": false, "kinetic_energy": "O 58%, Ru 38%"}, {"frequency_cm-1": 226, "symmetry": "Au (∥ b)", "relative_intensity": 0, "raman_active": false, "kinetic_energy": "Ru 89%"}, {"frequency_cm-1": 228, "symmetry": "Bu (⊥ b)", "relative_intensity": 4, "raman_active": false, "kinetic_energy": "O 44%, Ru 44%"}, {"frequency_cm-1": 237, "symmetry": "Bg", "relative_intensity": null, "raman_active": true, "kinetic_energy": "O 89%", "motion": "turns SO₄ groups"}, {"frequency_cm-1": 247, "symmetry": "Ag", "relative_intensity": null, "raman_active": true, "kinetic_energy": "O 66%, S 34%", "motion": "shifts SO₄ groups"}, {"frequency_cm-1": 305, "symmetry": "Au (∥ b)", "relative_intensity": 0, "raman_active": false, "kinetic_energy": "O 53%, Ru 35%"}, {"frequency_cm-1": 323, "symmetry": "Bu (⊥ b)", "relative_intensity": 2, "raman_active": false, "kinetic_energy": "O 81%, Ru 16%", "motion": "turns SO₄ groups"}, {"frequency_cm-1": 342, "symmetry": "Ag", "relative_intensity": null, "raman_active": true, "kinetic_energy": "O 98%"}, {"frequency_cm-1": 347, "symmetry": "Bg", "relative_intensity": null, "raman_active": true, "kinetic_energy": "O 98%"}, {"frequency_cm-1": 347, "symmetry": "Au (∥ b)", "relative_intensity": 2, "raman_active": false, "kinetic_energy": "Ru 54%, O 38%"}, {"frequency_cm-1": 370, "symmetry": "Bu (⊥ b)", "relative_intensity": 2, "raman_active": false, "kinetic_energy": "O 85%, Ru 15%"}, {"frequency_cm-1": 373, "symmetry": "Ag", "relative_intensity": null, "raman_active": true, "kinetic_energy": "O 100%", "motion": "bends SO₄ groups"}, {"frequency_cm-1": 381, "symmetry": "Au (∥ b)", "relative_intensity": 0, "raman_active": false, "kinetic_energy": "O 84%, Ru 15%", "motion": "bends SO₄ groups"}, {"frequency_cm-1": 395, "symmetry": "Bg", "relative_intensity": null, "raman_active": true, "kinetic_energy": "O 82%, S 18%", "motion": "stretches Ru–O"}, {"frequency_cm-1": 420, "symmetry": "Au (∥ b)", "relative_intensity": 0, "raman_active": false, "kinetic_energy": "O 52%, Ru 48%"}, {"frequency_cm-1": 429, "symmetry": "Bu (⊥ b)", "relative_intensity": 2, "raman_active": false, "kinetic_energy": "O 70%, Ru 22%", "motion": "stretches Ru–O"}, {"frequency_cm-1": 525, "symmetry": "Ag", "relative_intensity": null, "raman_active": true, "kinetic_energy": "O 100%", "motion": "bends SO₄ groups"}, {"frequency_cm-1": 533, "symmetry": "Bg", "relative_intensity": null, "raman_active": true, "kinetic_energy": "O 70%, S 30%", "motion": "bends SO₄ groups"}, {"frequency_cm-1": 540, "symmetry": "Bu (⊥ b)", "relative_intensity": 0, "raman_active": false, "kinetic_energy": "O 72%, S 26%", "motion": "bends SO₄ groups"}, {"frequency_cm-1": 544, "symmetry": "Au (∥ b)", "relative_intensity": 0, "raman_active": false, "kinetic_energy": "O 98%", "motion": "bends SO₄ groups"}, {"frequency_cm-1": 615, "symmetry": "Bu (⊥ b)", "relative_intensity": 100, "raman_active": false, "kinetic_energy": "O 76%", "motion": "stretches Ru–O"}, {"frequency_cm-1": 624, "symmetry": "Bu (⊥ b)", "relative_intensity": 51, "raman_active": false, "kinetic_energy": "O 78%, S 16%", "motion": "stretches Ru–O"}, {"frequency_cm-1": 638, "symmetry": "Bg", "relative_intensity": null, "raman_active": true, "kinetic_energy": "O 72%, S 28%", "motion": "bends SO₄ groups"}, {"frequency_cm-1": 661, "symmetry": "Ag", "relative_intensity": null, "raman_active": true, "kinetic_energy": "O 75%, S 25%", "motion": "bends SO₄ groups"}, {"frequency_cm-1": 676, "symmetry": "Au (∥ b)", "relative_intensity": 0, "raman_active": false, "kinetic_energy": "O 76%, S 21%", "motion": "bends SO₄ groups"}, {"frequency_cm-1": 822, "symmetry": "Bg", "relative_intensity": null, "raman_active": true, "kinetic_energy": "O 100%", "motion": "stretches Ru–O"}, {"frequency_cm-1": 1016, "symmetry": "Bu (⊥ b)", "relative_intensity": 23, "raman_active": false, "kinetic_energy": "O 54%, S 46%", "motion": "stretches S–O antisymmetrically"}, {"frequency_cm-1": 1023, "symmetry": "Au (∥ b)", "relative_intensity": 1, "raman_active": false, "kinetic_energy": "O 98%", "motion": "stretches S–O symmetrically"}, {"frequency_cm-1": 1036, "symmetry": "Ag", "relative_intensity": null, "raman_active": true, "kinetic_energy": "O 99%", "motion": "stretches S–O symmetrically"}, {"frequency_cm-1": 1050, "symmetry": "Bu (⊥ b)", "relative_intensity": 11, "raman_active": false, "kinetic_energy": "O 62%, S 37%", "motion": "stretches S–O antisymmetrically"}, {"frequency_cm-1": 1069, "symmetry": "Bg", "relative_intensity": null, "raman_active": true, "kinetic_energy": "O 61%, S 39%", "motion": "stretches S–O antisymmetrically"}, {"frequency_cm-1": 1075, "symmetry": "Au (∥ b)", "relative_intensity": 15, "raman_active": false, "kinetic_energy": "O 58%, S 42%", "motion": "stretches S–O antisymmetrically"}, {"frequency_cm-1": 1117, "symmetry": "Ag", "relative_intensity": null, "raman_active": true, "kinetic_energy": "O 63%, S 37%", "motion": "stretches S–O antisymmetrically"}, {"frequency_cm-1": 1138, "symmetry": "Bg", "relative_intensity": null, "raman_active": true, "kinetic_energy": "O 61%, S 39%", "motion": "stretches S–O antisymmetrically"}]}, "structure": {"cell": {"a": 7.299, "b": 7.083, "c": 7.156, "beta": 119.5}, "sites": [["Ru", "4a", 0, 0, 0], ["S", "4e", 0, 0.3949, 0.25], ["O", "4e", 0, 0.9433, 0.25], ["O", "8f", 0.0139, 0.2803, 0.4292], ["O", "8f", 0.1807, 0.4734, 0.8326]], "relaxed_in": "r²SCAN", "starting_structure": "a calculated one from the Alexandria database"}, "ground_state": {"method": "r²SCAN", "program": "dft", "energy_above_hull_meV_per_atom": 9, "magnetic_order": "antiferromagnetic"}, "notes_on_the_results": {"notes": ["Those differ slightly, which adds to the error of any difference between the runs, and can by itself fail a check.", "The field's k-mesh was a little too coarse. So HSE06's response is corrected by half of the change that PBEsol+U shows from that mesh to a converged one, since HSE06's electronic permittivity changed by about that share in our tests. Uncorrected, the mean electronic permittivity is 9.13. In our tests HSE06's electronic permittivity was 5% below the measured one in MnO, and 7 to 25% below PBEsol+U's in four oxides.", "The Born charges, as means over directions and each element's atoms, are 8.15 for Ru, 4.75 for S and −2.58 for O. A line's dipole needn't follow from the mean Born charges, since their principal values run from 3.03 to 17.02 for Ru and from −14.21 to −0.70 for O.", "The remaining notes are on the crystal's structure and ground state.", "The crystal lies 9 meV per atom above another structure of this formula, one from our own calculations in space group C2/c too but with its atoms arranged differently.", "Without a U, the gap in r²SCAN of a compound with moments on an open d shell can be several times too narrow.", "The ground state leaves out spin–orbit coupling, which is strong on Ru, and can change or remove the moments, and with them the order and any gap."]}, "run_times": {"this_property": ["r²SCAN finite-difference Γ-point phonons with their ground state (28 atoms, 72 k-points, spin-polarised): 4.4 min on 16 vCPUs (AMD EPYC).", "r²SCAN single point with Berry-phase polarisation, 22 runs (28 atoms, 180 k-points, spin-polarised): 14 s to 2.1 min each on 16 vCPUs, summing to 26 min.", "HSE06 single point (28 atoms, 3×3×3 k-mesh, spin-polarised): 38 s on 16 vCPUs (Intel Xeon).", "HSE06 DFPT permittivity and Born charges with their ground state (28 atoms, 3×3×3 k-mesh, spin-polarised): 28 min on 32 vCPUs (AMD EPYC).", "PBEsol+U single point, 2 runs (28 atoms, 32 k-points, spin-polarised): 18 to 20 s each on 4 vCPUs (AMD EPYC).", "PBEsol+U single point (28 atoms, 120 k-points, spin-polarised): 13 s on 16 vCPUs (Intel Xeon).", "PBEsol+U search for the lowest filling of the orbitals (28 atoms, 8 k-points, spin-polarised, light settings): 27 s on 4 vCPUs (AMD EPYC).", "PBEsol+U single point with band energies, 2 runs (28 atoms, 120 k-points, spin-polarised): 10 s (bands at 21 k-points) and 15 s (bands at 86 k-points) on 16 vCPUs (AMD EPYC).", "PBEsol+U DFPT permittivity and Born charges with their ground state (28 atoms, 3×3×3 k-mesh, spin-polarised): 2.5 min on 16 vCPUs (Intel Xeon).", "PBEsol+U DFPT permittivity and Born charges with their ground state (28 atoms, 72 k-points, 7×7×7 k-mesh for the density and further k-points of its own for the field's response, spin-polarised): 3.8 min on 32 vCPUs (Intel Xeon).", "Together these used 26 vCPU-hours."]}}